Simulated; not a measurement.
{"formula": "CaScInGa", "space_group": "P4mm", "property": "optical response and colour of a metal", "method": {"name": "r²SCAN", "program": "dft", "known_error": "In our tests on 21 metals, its reflectance near 633 nm missed the measured one by 4 percentage points in the median, but by 19 to 28 in copper, TiN and AuAl₂, and in an earlier test by 38 in VN."}, "notes": ["The spectrum is that of independent particles, without local fields or spin–orbit coupling. The free electrons' damping isn't calculated, but taken as 0.1 eV. The transitions between bands are smeared by 0.1 eV, and their lifetimes, which would smooth peaks and dips, are left out.", "A reflectance is a flat surface's at normal incidence, and the colour is that of its mirror reflection in daylight. They and ε are means over polarisations. The film is free-standing and has that mean ε, and the sunlight is AM1.5G. The sphere is far smaller than the wavelength, and a value for a range is a mean over photon energy.", "The lowest plasmon is taken as the first energy at which ε₁ rises through zero with an ε₂ under 2, or under 5 if that zero is sharp. The strongest peak of energy loss can lie far higher. Over 8 eV ε₁ often grazes zero, so the plasmon can be many eV wide, and another zero could have counted. Its energy hasn't been tested against measurement."], "structure": {"cell": {"a": 3.538, "c": 7.391}, "sites": [["Ca", "1a", 0, 0, 0], ["Sc", "1a", 0, 0, 0.4641], ["In", "1b", 0.5, 0.5, 0.7092], ["Ga", "1b", 0.5, 0.5, 0.2626]], "relaxed_in": "r²SCAN", "starting_structure": "a calculated one from the Alexandria database"}, "values": {"unscreened_plasma_energy_of_free_electrons_eV": 4.56, "least_unscreened_plasma_energy_over_polarisations_eV": 4.45, "polarisation_of_plasmon_and_onset": "none, as they are those of the mean ε", "lowest_plasmon_eV": 12.49, "interband_onset_eV": null, "reflectance_percent": {"450 nm": 55, "550 nm": 59, "633 nm": 56, "650 nm": 56}, "permittivity_at_633_nm": {"ε1": 0.29, "ε2": 24}, "interband_ε2": {"0.5 eV": 19, "0.75 eV": 28, "1 eV": 23, "1.25 eV": 22, "1.5 eV": 23, "2 eV": 23, "3 eV": 12, "5 eV": 6.4}, "colour_CIELAB": {"L*": 81, "a*": -3, "b*": 2, "C*": 4}, "sunlight_absorbed_by_an_opaque_piece_percent": 42, "daylight_through_a_10_nm_film_percent": 20, "width_of_hyperbolic_range_eV": 0.0, "absorption_of_a_small_sphere_in_water_um2_per_um3": {"400 to 700 nm": 16, "700 to 1350 nm": 5.7}, "mean_interband_ε2_from_800_to_2500_nm": 24}, "ground_state": {"method": "r²SCAN", "program": "dft", "energy_above_hull_meV_per_atom": 91, "magnetic_order": "none"}, "notes_on_the_results": {"notes": ["The free electrons' plasma energy is 4.56 eV (4.5 across c and 4.8 along c). The mean ε₁ first rises through zero at 1.15 eV, but with an ε₂ of 22 that is too damped to count as a plasmon. The lowest zero that is sharp, or has little loss, is the plasmon at 12.49 eV.", "Up to 8 eV, the mean ε₂ of the transitions between bands has a local peak of 29 at 0.7 eV. It is already over 1 at 0.3 eV, the lowest energy that is looked at, so no onset is given. A clear window, in which it stays under 1 just above the plasmon, is looked for only where the plasmon lies under 5 eV.", "At 633 nm, by axis, ε is 1.5 + 28i across c and −2.2 + 15i along c. Depending on the polarisation, it reflects 58% across c and 52% along c, a contrast of 6 points.", "The absorption of a small sphere of it in water has no strong, clear peak between 0.5 and 5 eV, but rises to 82 μm² per μm³ by 5 eV. The sphere's plasmon needs ε₁ near −3.5 and a small ε₂.", "From 1.03 eV to 2.01 eV, ε₁ is negative for one polarisation and positive for another. But to count as hyperbolic it has to be larger in size than ε₂ in both, and no such range is 0.05 eV wide. Within that stretch it comes nearest at 1.72 eV, where ε is 8.8 + 24i across c and −7.5 + 17i along c."]}, "run_times": {"this_property": ["r²SCAN single point with independent-particle optics (4 atoms, 576 k-points, 62 bands, k·p interpolation between the k-points): 35 s on 4 vCPUs (Intel Xeon)."]}}